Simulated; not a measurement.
{"formula": "CaAu5Ga2", "space_group": "Immm", "property": "Bader charges", "method": {"name": "r²SCAN, with Bader's analysis of the density", "program": "our DFT code", "known_error": "In our tests on over 100 crystals, our DFT code's and VASP's mean charges of an element differed by 0.01 e in the median, and by about 0.3 e at most, in perchlorates, where our DFT code's match a calculation with all the electrons."}, "notes": ["Sites are numbered by element in the order of the structure's list, and are given only where an element's atoms differ by 0.05 e or more.", "A Bader charge is not an oxidation state: in a salt it's usually smaller, and in an alloy it also counts how the atoms share the space.", "Our own script averages the atoms' charges, and gives any maximum of the density on a bond between two like atoms of a non-metal or metalloid to those atoms.", "Electrons between the atoms, as in an electride, count as an atom's unless the density has a maximum there.", "The values leave out spin–orbit coupling."], "values": {"mean_charges_e": {"Ca": 1.5, "Au": -0.55, "Ga": 0.62}, "charges_of_unlike_sites_e": {"Au1": -0.36, "Au2": -0.6}, "mean_basin_volumes_Å3": {"Ca": 14.5, "Au": 23.0, "Ga": 14.2}}, "structure": {"cell": {"a": 4.095, "b": 7.145, "c": 10.787}, "sites": [["Ca", "2a", 0, 0, 0], ["Au", "2d", 0.5, 0, 0.5], ["Au", "8l", 0, 0.2066, 0.3655], ["Ga", "4j", 0.5, 0, 0.2577]], "relaxed_in": "r²SCAN", "starting_structure": "a calculated one from the Alexandria database"}, "ground_state": {"method": "r²SCAN", "program": "our DFT code", "energy_above_hull_meV_per_atom": 54, "magnetic_order": "none"}, "run_times": {"this_property": ["Our DFT code, r²SCAN single point with Bader charges (8 atoms, 540 k-points): 29 s on 4 vCPUs (AMD EPYC)."]}}